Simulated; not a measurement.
{"formula": "Tl3Cu4USe6", "space_group": "P2_1/c", "property": "electric field gradients and quadrupole couplings", "method": {"name": "r²SCAN", "program": "dft", "known_error": "In our tests on 74 crystals, none a known magnet or with a U, 83 quadrupole couplings lay typically 10% from the measured ones, but small ones can be far off, and in four salts with nearly degenerate d orbitals Fe's Mössbauer splittings were mostly 1.6 to 3 times too large."}, "notes": ["The gradients are for atoms at rest. Vzz is the tensor's principal value of largest size. A coupling is the size of eQVzz/h, for the isotope's tabulated quadrupole moment Q (Stone, IAEA, INDC(NDS)-0833, 2021). A site's number counts its element's sites in the structure's order.", "Spin–orbit coupling is left out, which can move the gradients at and beside Tl and U. In our tests it moved some heavy elements' by next to nothing, and Bi's in Bi₂Se₃ by over half.", "We haven't compared a gradient at Tl1, Tl2 and Tl3 with measurement, so the known error doesn't cover it.", "The gradients are those of the magnetic state, whose order, uneven filling of the orbitals or slight distortion can give a site a gradient or an asymmetry that the structure's symmetry forbids. Where it makes a site's atoms differ, the largest is given. An NQR line leaves out the hyperfine field of that order, which would split it.", "The remaining notes are on the crystal's structure and ground state.", "A partly filled 5f shell has several states in r²SCAN, and a calculation can end in one that is up to 0.1 eV per atom above the lowest, with another gap and another ranking of the magnetic orders.", "The ground state's moments on uranium are the spins alone, without the orbital moments that spin–orbit coupling brings. The real moments on uranium, and their order, may be quite different, or they may vanish.", "r²SCAN puts the filled 5f levels of uranium too high and the empty ones too low, so the real gap may be much wider than r²SCAN's.", "r²SCAN can choose the wrong magnetic order, or give one to a crystal that really has none."], "caution": "Some of these results are doubtful; see the notes after them.", "structure": {"cell": {"a": 15.405, "b": 11.455, "c": 7.663, "beta": 94.29}, "sites": [["Tl", "4e", 0.2074, 0.1069, 0.6455], ["Tl", "4e", 0.2515, 0.7161, 0.053], ["Tl", "4e", 0.2897, 0.0903, 0.1096], ["Cu", "4e", 0.015, 0.5943, 0.0901], ["Cu", "4e", 0.0205, 0.7273, 0.815], ["Cu", "4e", 0.4922, 0.5986, 0.5825], ["Cu", "4e", 0.4932, 0.7249, 0.3036], ["U", "2a", 0, 0, 0], ["U", "2d", 0.5, 0, 0.5], ["Se", "4e", 0.077, 0.217, 0.9551], ["Se", "4e", 0.0971, 0.5413, 0.8262], ["Se", "4e", 0.1282, 0.6096, 0.3293], ["Se", "4e", 0.3789, 0.6194, 0.7854], ["Se", "4e", 0.4061, 0.5476, 0.2975], ["Se", "4e", 0.4118, 0.2127, 0.4386]], "relaxed_in": "r²SCAN", "starting_structure": "a measured one from the Crystallography Open Database"}, "values": {"sites": {"Tl1": {"Vzz_1e21_V_per_m2": -10.0, "asymmetry": 0.88}, "Tl2": {"Vzz_1e21_V_per_m2": 4.36, "asymmetry": 0.42}, "Tl3": {"Vzz_1e21_V_per_m2": -14.8, "asymmetry": 0.41}, "Cu1": {"Vzz_1e21_V_per_m2": -0.8, "asymmetry": 0.56, "Vzz_axis": "at 33° to its shortest bond (to Se)", "isotope": "63Cu", "quadrupole_coupling_size_MHz": 4.26, "highest_NQR_line_MHz": 2.24}, "Cu2": {"Vzz_1e21_V_per_m2": -0.94, "asymmetry": 0.41, "Vzz_axis": "towards a neighbouring Se", "isotope": "63Cu", "quadrupole_coupling_size_MHz": 5.0, "highest_NQR_line_MHz": 2.57}, "Cu3": {"Vzz_1e21_V_per_m2": -0.98, "asymmetry": 0.7, "Vzz_axis": "at 19° to its shortest bond (to Se)", "isotope": "63Cu", "quadrupole_coupling_size_MHz": 5.19, "highest_NQR_line_MHz": 2.8}, "Cu4": {"Vzz_1e21_V_per_m2": -1.41, "asymmetry": 0.47, "Vzz_axis": "towards a neighbouring Se", "isotope": "63Cu", "quadrupole_coupling_size_MHz": 7.51, "highest_NQR_line_MHz": 3.89}, "U1": {"Vzz_1e21_V_per_m2": null}, "U2": {"Vzz_1e21_V_per_m2": null}, "Se1": {"Vzz_1e21_V_per_m2": -8.6, "asymmetry": 0.79}, "Se2": {"Vzz_1e21_V_per_m2": -7.39, "asymmetry": 0.86}, "Se3": {"Vzz_1e21_V_per_m2": -8.47, "asymmetry": 0.96}, "Se4": {"Vzz_1e21_V_per_m2": 8.96, "asymmetry": 0.85}, "Se5": {"Vzz_1e21_V_per_m2": -9.66, "asymmetry": 0.7}, "Se6": {"Vzz_1e21_V_per_m2": -9.27, "asymmetry": 0.81}}}, "ground_state": {"method": "r²SCAN", "program": "dft", "energy_above_hull_meV_per_atom": 0, "magnetic_order": "antiferromagnetic", "kind_of_order_is_decided_in_this_method": false}, "notes_on_the_results": {"notes": ["In 10²¹ V/m², Vzz comes out as +9.67 (asymmetry 0.98) at U1 and +7.53 (asymmetry 0.99) at U2. That isn't given as a value, since the f shell may be partly filled, and this calculation can't be relied on for which of its orbitals are filled.", "By Löwdin's projections, Cu2's d orbitals hold 9.78 electrons, and dxy + dx²−y² − (dxz + dyz)/2 − dz² is −0.02, with z along the axis of Vzz; Cu3's d orbitals hold 9.80 electrons, and dxy + dx²−y² − (dxz + dyz)/2 − dz² is 0.00, with z along the axis of Vzz; Cu4's d orbitals hold 9.77 electrons, and dxy + dx²−y² − (dxz + dyz)/2 − dz² is −0.01, with z along the axis of Vzz. These counts move charge from anions to cations, so they compare only between sites with like neighbours, and to about 0.03 electron. A positive imbalance makes Vzz more positive, but uneven p orbitals, which aren't counted, often outweigh it.", "Where the asymmetry is near 1, Vzz's sign and axis say little.", "The remaining notes are on the crystal's structure and ground state.", "The magnetic order is undecided, since a search that included doubled cells couldn't be completed, and an order in one may lie lower.", "The ground state's band edges weren't searched for again with spin–orbit coupling, so its gap with that may be too wide."]}, "run_times": {"this_property": ["r²SCAN single point with electric field gradients (56 atoms, 36 k-points, spin-polarised): 54 min on 16 vCPUs (Intel Xeon).", "r²SCAN single point (56 atoms, 36 k-points, spin-polarised): 36 min on 16 vCPUs (Intel Xeon).", "Together these used 24 vCPU-hours."]}}